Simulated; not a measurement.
{"formula": "GaAlCrF6", "space_group": "C2", "property": "electric field gradients and quadrupole couplings", "method": {"name": "r²SCAN+U (U = 1 eV on Cr)", "program": "dft", "known_error": "In our tests on 74 crystals, none a known magnet or with a U, 83 quadrupole couplings lay typically 10% from the measured ones, but small ones can be far off, and in four salts with nearly degenerate d orbitals Fe's Mössbauer splittings were mostly 1.6 to 3 times too large."}, "notes": ["The gradients are for atoms at rest. Vzz is the tensor's principal value of largest size. A coupling is the size of eQVzz/h, for the isotope's tabulated quadrupole moment Q (Stone, IAEA, INDC(NDS)-0833, 2021). A site's number counts its element's sites in the structure's order.", "The gradients are those of the magnetic state, whose order, uneven filling of the orbitals or slight distortion can give a site a gradient or an asymmetry that the structure's symmetry forbids. Where it makes a site's atoms differ, the largest is given. An NQR line leaves out the hyperfine field of that order, which would split it.", "The remaining notes are on the crystal's structure and ground state.", "In our tests on five chlorides and bromides, the gap in r²SCAN with a U was up to 1.5 eV too narrow. We have tested no fluoride, whose gap may be several eV too narrow.", "r²SCAN+U can choose the wrong magnetic order, or give one to a crystal that really has none."], "caution": "Some of these results are doubtful; see the notes after them.", "structure": {"cell": {"a": 5.582, "b": 8.828, "c": 5.471, "beta": 90.83}, "sites": [["Ga", "2a", 0, 0, 0], ["Al", "2b", 0, 0.3118, 0.5], ["Cr", "2b", 0, 0.6501, 0.5], ["F", "4c", 0.1147, 0.4693, 0.6887], ["F", "4c", 0.1252, 0.176, 0.7085], ["F", "4c", 0.215, 0.8043, 0.6592]], "relaxed_in": "r²SCAN+U (U = 1 eV on Cr)", "starting_structure": "a calculated one from the Alexandria database"}, "values": {"sites": {"Ga": {"Vzz_1e21_V_per_m2": 2.73, "asymmetry": 0.02, "isotope": "69Ga", "quadrupole_coupling_size_MHz": 11.3, "highest_NQR_line_MHz": 5.64}, "Al": {"Vzz_1e21_V_per_m2": 0.42, "asymmetry": 0.22, "Vzz_axis": "at 74° to its shortest bond (to F)", "isotope": "27Al", "quadrupole_coupling_size_MHz": 1.49, "highest_NQR_line_MHz": 0.442}, "Cr": {"Vzz_1e21_V_per_m2": -6.04, "asymmetry": 0.52, "isotope": "53Cr", "quadrupole_coupling_size_MHz": 21.9, "highest_NQR_line_MHz": 11.4}, "F1": {"Vzz_1e21_V_per_m2": -6.07, "asymmetry": 0.9}, "F2": {"Vzz_1e21_V_per_m2": 6.38, "asymmetry": 0.66}, "F3": {"Vzz_1e21_V_per_m2": 7.01, "asymmetry": 0.83}}}, "ground_state": {"method": "r²SCAN+U", "program": "dft", "energy_above_hull_meV_per_atom": 162, "magnetic_order": "ferromagnetic", "kind_of_order_is_decided_in_this_method": false}, "notes_on_the_results": {"notes": ["By Löwdin's projections, Al's p orbital along the axis of Vzz holds 0.37 electrons, and the two across it 0.38 each on average. These counts move charge from anions to cations, so they compare only between sites with like neighbours, and to about 0.03 electron. In our tests an imbalance of under 0.2 electron followed the gradient poorly.", "Where the asymmetry is near 1, Vzz's sign and axis say little.", "The remaining notes are on the crystal's structure and ground state.", "The magnetic order is undecided, since the lowest states are too close to rank with confidence.", "The gap depends on the order: in r²SCAN+U and on the same k-points, another state, with opposed spins and no net moment, has a gap that is 0.07 eV wider.", "The electrons with a U may settle in several states, and this is the lowest that a search found in this cell."]}, "run_times": {"this_property": ["r²SCAN+U single point with electric field gradients (9 atoms, 360 k-points, spin-polarised): 24 s on 16 vCPUs (AMD EPYC).", "r²SCAN+U single point (9 atoms, 360 k-points, spin-polarised): 38 s on 16 vCPUs (AMD EPYC).", "Together these used 17 vCPU-minutes."]}}